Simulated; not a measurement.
{"formula": "BaPdAg", "space_group": "P-6m2", "property": "orbital make-up of the electronic states", "method": {"name": "r²SCAN, with Löwdin's projections of the states", "program": "our DFT code", "known_error": "In our tests on 61 crystals, our DFT code and VASP agreed within 0.05 eV on a centre and 1 point on a share nine times in ten, but another choice of orbitals often changes a share by 10 to 60% of itself, and typically moves a centre by 0.1 eV, or by 0.3 for an early metal's d and 0.7 for a metal's p."}, "notes": ["Our DFT code projects the states on free atoms' orbitals, made orthogonal by Löwdin's method, and our own script averages over energy, so counts and shares are approximate.", "A shell's centre is the mean energy of the middle 80% of its filled states, over all its element's atoms, and its marks are the means around their 10% and 90% points. Its count includes its share of the bonds, so a formally empty shell has one too.", "Energies are from the Fermi level, and states are counted down to −12 eV, or −17 for Ba 5p. A shell may have gaps between its marks, so its centre is a mean and needn't be a level. Weight in a distant band can pull a mark far out, and the centre too.", "Densities of states are of both spins, and are converged to about 5%, except beside narrow peaks and in dips. Those at the Fermi level are averaged over about 0.1 eV, so beside a steep edge they take in its tail.", "The empty d shell of Ba is projected on for the shares, and not for the counts.", "The d shell of Ba is wide enough to take in part of the neighbours' states, so its weight at the Fermi level can be too high.", "These states are calculated without spin–orbit coupling, which would split Ba 5p."], "caution": "Some of these results are doubtful; see the notes after them.", "values": {"filled_shells": {"Ba 5p": {"electrons_per_atom": 6.0, "centre_eV": -13.67, "lower_mark_eV": -13.8, "upper_mark_eV": -13.5}, "Pd 4d": {"electrons_per_atom": 9.7, "centre_eV": -2.11, "lower_mark_eV": -3.5, "upper_mark_eV": -1.6}, "Ag 4d": {"electrons_per_atom": 9.9, "centre_eV": -4.76, "lower_mark_eV": -5.0, "upper_mark_eV": -3.8}}, "states_at_the_fermi_level_per_eV_per_atom": 0.34, "mean_states_per_eV_per_atom_in_ranges_from_the_fermi_level": {"−1.5 to 0 eV": 0.44, "−0.3 to 0 eV": 0.35, "0 to 0.3 eV": 0.36, "0 to 1.5 eV": 0.45}, "shares_at_the_fermi_level_percent": {"Ba 5d": 38, "Pd 4d": 15, "Ag 4d": 4, "the rest": 43}, "states_at_the_fermi_level_per_eV_per_atom_of_its_element": {"Ba 5d": 0.38, "Pd 4d": 0.16, "Ag 4d": 0.045}}, "structure": {"cell": {"a": 4.678, "c": 4.39}, "sites": [["Ba", "1a", 0, 0, 0], ["Pd", "1d", "1/3", "2/3", 0.5], ["Ag", "1f", "2/3", "1/3", 0.5]], "relaxed_in": "r²SCAN", "starting_structure": "a calculated one from the Alexandria database"}, "ground_state": {"method": "r²SCAN", "program": "our DFT code", "energy_above_hull_meV_per_atom": 61, "magnetic_order": "none"}, "notes_on_the_results": {"notes": ["Within 1.5 eV of the Fermi level the density of states, per eV and atom and averaged over about 0.1 eV, is highest (1.07) at the lower end of that range. Within 1.5 eV of the Fermi level it is lowest (0.16) at −0.90 eV.", "The rest of the states lies in shells that aren't named, such as most elements' outer s, or in no orbital, as between the atoms. At the Fermi level it is so large that the named shells are a poor description. Most metals' empty p shells aren't projected on, so their neighbours' counts and shares take in part of that weight."]}, "run_times": {"this_property": ["Our DFT code, r²SCAN single point with density of states, 2 runs (3 atoms, 648 k-points, 3,840-point k-mesh for the density of states): 13 s each on 4 vCPUs (AMD EPYC).", "Of these, the runs added for the analysis of the shells (methods run: r²SCAN) used 52 vCPU-seconds.", "Of these, the runs added for the analysis of the Fermi level (methods run: r²SCAN) used 52 vCPU-seconds.", "A calculation may also rest on runs that weren't added for it."]}}